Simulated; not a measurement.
{"formula": "CrW2Se2S4", "space_group": "R3m", "property": "band gap", "method": {"name": "HSE06, without phonons or spin–orbit coupling, but for the values that name the coupling", "program": "dft", "known_error": "In our tests on 44 magnetic insulators of 3d metals, HSE06 missed the measured gap, mostly an edge of absorption, by 0.7 eV on average, and was usually too wide."}, "notes": ["Whether the gap is direct is judged in the zone of the magnetic cell, which is 4 times as large as the crystal's primitive cell and folds its bands.", "HSE06 can open a false gap in a magnetic chalcogenide, pnictide or intermetallic compound of V, Cr, Fe, Co or Ni that is really a metal, or make a real gap far too wide: in one of our tests three times the measured one.", "That is with the moments along c, and is only an estimate, since a magnet's band edges may be other states in the two methods.", "The remaining notes are on the crystal's structure and ground state.", "r²SCAN+rVV10 can choose the wrong magnetic order, or give one to a crystal that really has none."], "caution": "The crystal's structure or ground state is in some doubt; see the notes after the results.", "structure": {"cell": {"a": 3.199, "c": 56.987}, "sites": [["Cr", "3a", 0, 0, 0], ["W", "3a", 0, 0, 0.2213], ["W", "3a", 0, 0, 0.4454], ["Se", "3a", 0, 0, 0.3053], ["Se", "3a", 0, 0, 0.3614], ["S", "3a", 0, 0, 0.0848], ["S", "3a", 0, 0, 0.1393], ["S", "3a", 0, 0, 0.5273], ["S", "3a", 0, 0, 0.5818]], "relaxed_in": "r²SCAN+rVV10", "starting_structure": "a calculated one from the Alexandria database"}, "values": {"band_gap_eV": 0.07, "gap_type": "indirect", "least_direct_gap_eV": 0.78, "band_gap_with_spin_orbit_eV": 0.06}, "ground_state": {"method": "r²SCAN+rVV10", "program": "dft", "energy_above_hull_meV_per_atom": 59, "band_gap_eV": 0.15, "band_gap_with_spin_orbit_eV": 0.14, "magnetic_order": "antiferromagnetic"}, "notes_on_the_results": {"notes": ["The gap with spin–orbit coupling is HSE06's, less the 0.01 eV that the coupling takes from the gap in r²SCAN+rVV10 on this structure.", "The remaining notes are on the crystal's structure and ground state.", "The crystal's relaxation began in space group P3m1 with 9 atoms in the primitive cell, and didn't keep that symmetry.", "Calculated moments can open a gap as narrow as this crystal's in one that is really a metal, as r²SCAN's do in TaSe₂, though a real gap may also be wider."]}, "run_times": {"this_property": ["HSE06 single point with band energies, 4 runs (36 atoms, 12 k-points, spin-polarised): from 5.1 min (bands at 9 k-points) to 9.2 min (bands at 17 k-points) on 32 vCPUs (AMD EPYC), summing to 28 min.", "PBEsol+U single point, 4 runs (36 atoms, 9 k-points, spin-polarised): 43 to 46 s each on 4 vCPUs (AMD EPYC), summing to 3.0 min.", "PBEsol+U search for the lowest filling of the orbitals (36 atoms, 9 k-points, spin-polarised, light settings): 3.6 min on 4 vCPUs (AMD EPYC).", "HSE06 single point with band energies (36 atoms, 12 k-points, bands at 9 k-points, spin-polarised): 18 min on 32 vCPUs (AMD EPYC).", "Together these used 25 vCPU-hours."]}}